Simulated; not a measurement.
{"formula": "AgCd2GaS4", "space_group": "I-42m", "property": "point defect", "of": {"defect": "Ga on Cd's site"}, "method": {"name": "HSE06 supercell at one k-point, with the atoms held where r²SCAN left them after a search in PBEsol, and corrected for its size", "program": "VASP 6.6.1, with our DFT code for the band gap and the permittivities, and pydefect 0.10.1 for the correction"}, "notes": ["Charges from +1 to −1 were calculated, in a supercell of 48 atoms whose images lie 10.7 Å apart. There, at one mean-value k-point, away from Γ, VASP relaxed ten defect structures with PBEsol, and then, with r²SCAN, the best at each charge that the defect held. A relaxation stops, often at its first step in the second functional, once it is predicted to gain under 4 meV more in the first or 8 meV in the second, and that gain is counted. One that runs out of steps may have up to 50 meV left. The size correction (after Kumagai and Oba) uses a static permittivity of 9.0 to 9.2 by axis.", "Only the nearest neighbours are listed, so longer bonds may be left out.", "A shallow level's depth isn't the hybrid's own, since the model takes its mass and permittivity from the study in r²SCAN.", "The remaining notes are on the crystal's structure and ground state.", "r²SCAN puts Cu's and Ag's filled d levels too high, so such a compound's gap is typically 0.6 to 1.1 eV too narrow, and can close."], "caution": "Some of these results are doubtful; see the notes after them.", "structure": {"cell": {"a": 5.829, "c": 11.036}, "sites": [["Ag", "2a", 0, 0, 0], ["Cd", "4d", 0, 0.5, 0.25], ["Ga", "2b", 0, 0, 0.5], ["S", "8i", 0.2292, 0.2292, 0.3834]], "relaxed_in": "r²SCAN", "starting_structure": "a calculated one from the Alexandria database"}, "values": {"host_band_gap_eV": 2.1, "stable_charges": [1, 0], "transition_levels": [{"charges": "+1/0", "above_valence_band_eV": 2.07, "below_conduction_band_eV": 0.03, "kind": "shallow donor"}]}, "ground_state": {"method": "r²SCAN", "program": "our DFT code", "energy_above_hull_meV_per_atom": 1, "magnetic_order": "none"}, "notes_on_the_results": {"notes": ["VASP then ran HSE06 on two of the defect's structures and on the perfect cell, with the atoms held. Those are the states that were stable in r²SCAN or might become so, and the hybrid hasn't tested any other charge. The valence-band top is the perfect cell's highest level, moved by r²SCAN's step from its k-point to the true top, and the gap of 2.1 eV is HSE06's by our DFT code.", "As the Fermi level rises through the gap, the defect's charge goes from +1 to 0. (+1/0) is shallow: no deeper state of its electron was found, and a hydrogen-like model with a calculated band mass of 0.18 free-electron masses binds it by roughly 0.029 eV. No negative state was found to be stable in the gap.", "Counting from the valence-band top, the study from r²SCAN's energies, in the same gap, has (+1/0) shallow, about 0.029 eV from the conduction-band bottom by a hydrogen-like model.", "At a charge of +1, it has 4 S at 2.32 Å, where Cd had 4 S at 2.54 Å.", "Another form of this crystal is 2 meV per atom lower, so this one may be unstable to a distortion that this supercell can't hold."], "on_the_method": {"known_error": "This sort of defect wasn't checked systematically, but donors' levels deeper than 0.1 eV were 0.3 eV from measured ones on average, and anion vacancies' 0.5 eV."}}, "run_times": {"this_property": ["Our DFT code, r²SCAN single point (8 atoms, 75 k-points): 6 s on 4 vCPUs (AMD EPYC).", "Our DFT code, HSE06 single point with band energies (8 atoms, 75 k-points, bands at 2 k-points): 48 s on 16 vCPUs (AMD EPYC).", "Our DFT code, r²SCAN single point with band energies (8 atoms, 5×5×5 k-mesh, bands at 4 k-points): 8 s on 4 vCPUs (AMD EPYC).", "Our DFT code, r²SCAN DFPT Γ-point phonons, permittivity and Born charges with their ground state (8 atoms, 147 k-points, further k-points of its own for the field's response): 43 s on 16 vCPUs (AMD EPYC).", "pydefect, finite-size charge corrections, 16 runs: 2 to 4 s each on 4 vCPUs (AMD EPYC), summing to 37 s.", "Its runs, timed or not, include those on the perfect crystal, and the semilocal search for the defect's structures."]}}